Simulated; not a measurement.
{"formula": "MgCO3", "space_group": "R-3c", "property": "the elastic constants, and the bulk, shear and Young's moduli", "method": {"name": "small strains, starting from the crystal as relaxed in RPBE", "program": "our DFT code", "run_in": "RPBE", "as_run": ["Our DFT code strained the relaxed crystal, in RPBE."], "by_quantity": ["bulk modulus: RPBE, Hill's mean"], "in_general": "The cell is strained slightly along each independent direction, its atoms are relaxed, and the elastic constants are read from the stresses, in the ground state's own method and magnetic order. The moduli are Hill's means for a dense polycrystal at 0 K. They say how a perfect crystal gives at first, and nothing of when it yields or breaks. Our DFT code, VASP or ABINIT gives the forces and stresses, and our own scripts fit the constants to them. Outside our DFT code they also relax the atoms, and they correct VASP's stress for its cutoff."}, "notes": ["Our DFT code strained the relaxed crystal, in RPBE."], "values": {"bulk_modulus_in_GPa": 92, "shear_modulus_in_GPa": 56, "Young's_modulus_in_GPa": 139}, "structure": {"cell": {"a": 4.735, "c": 15.573}, "sites": [["Mg", "6b", 0, 0, 0], ["C", "6a", 0, 0, 0.25], ["O", "18e", 0.2745, 0, 0.25]], "relaxed_in": "RPBE", "starting_structure": "a measured one from the Crystallography Open Database"}, "notes_on_the_results": {"notes": ["Elastic constants in GPa (atoms relaxed under strains of about 1%, x along a and y in the plane of a and b): C₁₁ = 213, C₁₂ = 64.1, C₁₃ = 42.9, C₃₃ = 129, C₄₄ = 42.0, C₁₄ = 10.3.", "A polycrystal, by Hill's mean: bulk modulus 91.6 GPa, shear modulus 55.7 GPa, Young's modulus 139 GPa, Poisson's ratio 0.25."]}, "run_times": {"this_calculation": ["Our DFT code, RPBE relaxation in a fixed cell for the elastic constants, 4 runs (10 atoms, 196 k-points): from 42 s to 51 s (both of those: 5 steps) on 4 vCPUs (Intel Xeon), summing to 3.1 min."]}}